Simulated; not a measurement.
{"conductor": "Mo (bcc)", "boundary": "Σ57 (445)[1-10] symmetric tilt boundary", "disorientation_deg": 61.1, "series": ["The resistance of grain boundaries in Mo (bcc): symmetric tilt about [1-10]", "The resistance of the Σ57 (445)[1-10] symmetric tilt boundary in cubic conductors"], "method": "Landauer transmission at zero bias between two semi-infinite perfect crystals, from plane-wave PAW DFT in our DFT code, in r²SCAN, PBEsol and LAK (the meta-GGA of Lebeda, Aschebrock and Kümmel), all on one structure. The junction's potential comes from a slab of 237 atoms, with about 15 Å or more of each crystal, k-points that span 38 Å or more, a Gaussian smearing of 0.1 eV and no search for lower electronic states. Each crystal's potential comes from a bulk run of its own. The plane waves fade out smoothly around 450 eV in r²SCAN, 300 eV in PBEsol and 570 eV in LAK. The conductance per area, G, is averaged over the electrons' energies at 300 K, with the atoms at rest, and is summed over 277 inequivalent k-points in r²SCAN, which the program refined. With G₁ and G₂ the perfect crystals' ballistic conductances, the specific resistance is 1/G − (1/G₁ + 1/G₂)/2, a formula that takes the arriving electrons' directions to be randomised. 1 fΩ m² is 10⁻¹⁵ Ω m². In r²SCAN, PBEsol and LAK we left out the program's second self-consistent run, at 300 K and on refined k-points.", "structure_found_by": "The clean boundary is flat, ordered and at 0 K. 2,784 trials on interatomic potentials, ranked by the learned potential PET-MAD, proposed its forms. r²SCAN relaxed the best in a periodic bicrystal, whose boundaries are about 14 Å apart, and this is the lowest that ended soundly, or the simplest that ties with it. It was then set between two perfect crystals at r²SCAN's lattice, which were held at the offset of that bicrystal's grains, and r²SCAN relaxed the 20 Å between them again, in a slab with about 7 Å or more of each.", "tests": "On 15 ordered grain boundaries in 11 conductors, 25 Å of each crystal in the slab changed the resistance by at most 0.5%. Relaxing a region about 10 Å thicker around each of those boundaries changed its resistance by at most 2%. As a second code, SIESTA with TBtrans repeated 200 of our smaller ordered boundaries in PBEsol, on the same structures and by the same formula. Of those, 95 had a guest, and 183 were drawn at random. It gave no result on 2 more. Our DFT code's whole resistance differed from SIESTA's by a median 1.3%, and by at most 20%.", "lab_check": "This method missed its lab check. As a share of what measured polycrystals show for each boundary crossed, which is itself uncertain by up to twofold, the median resistance of clean coincidence boundaries was about 90% in Al, 20% in Cu and 20% in Ni. Against less certain measurements it was about 50% in Au and 80% in Mo. Aluminium's coherent twin resisted 9 times as much as in its one measurement, in each of two programs. Earlier studies by this method missed too, as real boundaries in bulk metals resisted more than the calculated ones.", "doubts": ["Some of these results are doubtful; see the notes after them."], "results": {"r²SCAN": {"specific_resistance_fOhm_m2": 0.732, "conductance_per_fOhm_m2": 0.6413, "perfect_crystal's_ballistic_conductance_per_fOhm_m2": 1.21, "percent_of_channels_reflected": 47.0, "program's_estimate_of_the_k_sum's_error_in_the_conductance_percent": 0.9}, "PBEsol": {"specific_resistance_fOhm_m2": 0.696, "conductance_per_fOhm_m2": 0.6682, "perfect_crystal's_ballistic_conductance_per_fOhm_m2": 1.25, "percent_of_channels_reflected": 46.5, "program's_estimate_of_the_k_sum's_error_in_the_conductance_percent": 0.9}, "LAK": {"specific_resistance_fOhm_m2": 0.782, "conductance_per_fOhm_m2": 0.6084, "perfect_crystal's_ballistic_conductance_per_fOhm_m2": 1.16, "percent_of_channels_reflected": 47.6, "program's_estimate_of_the_k_sum's_error_in_the_conductance_percent": 0.9}}, "range_across_methods_as_percent_of_their_mean": 11.7, "resistivity_that_one_such_boundary_across_a_line_every_10_nm_would_add_uOhm_cm": {"r²SCAN": 7.32, "PBEsol": 6.96, "LAK": 7.82}, "copper_calculated_likewise": {"boundary": "Σ5 (210)[001] symmetric tilt boundary", "specific_resistance_fOhm_m2": {"r²SCAN": 0.142, "PBEsol": 0.14, "LAK": 0.146}, "this_boundary's_over_that": {"r²SCAN": 5.2, "PBEsol": 5.0, "LAK": 5.4}}, "the_boundary": {"about": "In r²SCAN, for the clean boundary in the periodic bicrystal. A bond joins atoms within 3.8 Å. An atom is disturbed if its neighbours lie, as a root mean square, over a tenth of the shortest bond from their places in either grain.", "lattice_constants_A": [3.151, 3.151, 3.151], "energy_J_m2": 2.103, "excess_volume_A3_per_A2": 0.23, "repeat's_area_A2": 75.0, "the_boundary's_plane_is": "no mirror or glide plane", "disturbed_atoms_per_nm2": 30.7, "net_bonds_missing_per_nm2": 14.7, "shortest_distances_A": {"bicrystal": {"Mo–Mo": 2.39}, "bulk": {"Mo–Mo": 2.73}}}, "its_electrons": {"method": "r²SCAN", "percent_reflected_at_0.15_eV_below_the_Fermi_level_at_it_and_0.15_eV_above": [46, 47, 49], "least_and_most_Bader_charge_e": {"between_the_crystals": {"Mo": [-0.25, 0.13]}, "in_the_lower_crystal": {"Mo": 0.01}}}, "structure": {"repeat_in_the_plane_A": [[4.4559, 0.0, 0.0], [-2.2279, 16.8205, 0.0]], "lower_crystal": {"fills_the_heights_below_A": 4.031, "vectors_A": [[-4.4559, 0.0, 0.0], [2.2279, -16.8205, 0.0], [-2.2279, 6.4921, 0.2087]], "atoms_A": [["Mo", 3.342, 1.672, 6.848]]}, "atoms_between_A": [["Mo", 3.342, 1.39, 4.14], ["Mo", 1.114, 7.871, 4.345], ["Mo", -1.114, 14.367, 4.55], ["Mo", 3.342, 4.033, 4.771], ["Mo", 1.114, 10.518, 4.972], ["Mo", 1.114, 0.202, 5.174], ["Mo", 3.342, 6.676, 5.385], ["Mo", 1.114, 13.178, 5.582], ["Mo", 1.114, 2.852, 5.808], ["Mo", -1.114, 9.335, 6.001], ["Mo", 1.114, 15.845, 6.211], ["Mo", 1.114, 5.501, 6.437], ["Mo", -1.114, 11.997, 6.625], ["Mo", 3.342, 1.673, 6.857], ["Mo", 1.114, 8.138, 7.055], ["Mo", -1.114, 14.654, 7.25], ["Mo", 3.342, 4.321, 7.485], ["Mo", 1.114, 10.808, 7.66], ["Mo", 1.114, 0.508, 7.9], ["Mo", 3.342, 6.979, 8.107], ["Mo", 1.114, 13.465, 8.288], ["Mo", 1.114, 3.145, 8.548], ["Mo", -1.114, 9.622, 8.708], ["Mo", 1.114, 16.127, 8.897], ["Mo", 1.114, 5.792, 9.176], ["Mo", -1.114, 12.303, 9.34], ["Mo", 3.342, 1.971, 9.598], ["Mo", 1.114, 8.445, 9.766], ["Mo", -1.114, 14.944, 9.942], ["Mo", 3.342, 4.625, 10.194], ["Mo", 1.114, 11.098, 10.331], ["Mo", 1.114, 0.819, 10.656], ["Mo", 3.342, 7.3, 10.837], ["Mo", 1.114, 13.745, 11.023], ["Mo", 1.114, 3.421, 11.291], ["Mo", -1.114, 9.897, 11.392], ["Mo", 1.114, 16.354, 11.444], ["Mo", 1.114, 6.159, 11.888], ["Mo", -1.114, 12.696, 12.119], ["Mo", 3.342, 2.378, 12.417], ["Mo", 1.114, 8.69, 12.543], ["Mo", -1.114, 15.292, 12.658], ["Mo", 3.342, 4.966, 12.753], ["Mo", 1.114, 11.341, 12.811], ["Mo", 3.342, 0.171, 13.787], ["Mo", 3.342, 7.716, 13.792], ["Mo", 1.114, 4.03, 13.96], ["Mo", -1.114, 10.326, 13.992], ["Mo", 1.114, 14.333, 14.014], ["Mo", 1.114, 1.47, 14.477], ["Mo", 1.114, 11.935, 15.128], ["Mo", 3.342, 5.388, 15.189], ["Mo", -1.114, 15.672, 15.31], ["Mo", 1.114, 9.234, 15.342], ["Mo", 3.342, 2.727, 15.5], ["Mo", -1.114, 13.105, 15.867], ["Mo", 1.114, 6.641, 15.921], ["Mo", 3.342, 0.066, 16.3], ["Mo", -1.114, 10.436, 16.599], ["Mo", 1.114, 3.886, 16.636], ["Mo", 1.114, 14.277, 16.948], ["Mo", 3.342, 7.809, 16.982], ["Mo", 1.114, 1.285, 17.264], ["Mo", 1.114, 11.591, 17.619], ["Mo", 3.342, 5.108, 17.696], ["Mo", -1.114, 15.438, 17.96], ["Mo", 1.114, 8.919, 18.117], ["Mo", 3.342, 2.456, 18.318], ["Mo", -1.114, 12.799, 18.599], ["Mo", 1.114, 6.304, 18.699], ["Mo", 1.114, 16.643, 18.988], ["Mo", -1.114, 10.105, 19.214], ["Mo", 1.114, 3.642, 19.357], ["Mo", 1.114, 13.976, 19.636], ["Mo", 3.342, 7.465, 19.775], ["Mo", 1.114, 0.996, 20.017], ["Mo", 1.114, 11.297, 20.26], ["Mo", 3.342, 4.824, 20.409], ["Mo", -1.114, 15.151, 20.666], ["Mo", 1.114, 8.628, 20.849], ["Mo", 3.342, 2.176, 21.055], ["Mo", -1.114, 12.489, 21.298], ["Mo", 1.114, 5.998, 21.462], ["Mo", 1.114, 16.339, 21.695], ["Mo", -1.114, 9.817, 21.902], ["Mo", 1.114, 3.35, 22.094], ["Mo", 1.114, 13.668, 22.33], ["Mo", 3.342, 7.169, 22.519], ["Mo", 1.114, 0.7, 22.723], ["Mo", 1.114, 11.008, 22.942], ["Mo", 3.342, 4.531, 23.134], ["Mo", -1.114, 14.868, 23.36], ["Mo", 1.114, 8.36, 23.559]], "upper_crystal": {"fills_the_heights_above_A": 23.669, "vectors_A": [[4.4559, 0.0, 0.0], [-2.2279, 16.8205, 0.0], [2.2279, -6.4921, 0.2087]], "atoms_A": [["Mo", -1.114, 15.149, 20.643]]}}, "notes_on_the_results": {"doubts": ["In the transmission's longer slab r²SCAN leaves a force of 0.15 eV/Å on a relaxed atom."]}, "run_times": ["r²SCAN relaxation between two leads, in our DFT code (161 atoms): 497 s on 32 vCPUs (Intel Xeon).", "r²SCAN transmission in our DFT code (237 atoms): 4,829 s on 32 vCPUs (AMD EPYC).", "PBEsol transmission in our DFT code (237 atoms): 3,299 s on 32 vCPUs (AMD EPYC).", "LAK transmission in our DFT code (237 atoms): 29,861 s on 32 vCPUs (Intel Xeon)."]}